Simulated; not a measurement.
{"formula": "La3Ga5SnO14", "space_group": "P321", "property": "point defect", "of": {"defect": "F on O's site", "site": ["O", "2d", "1/3", "2/3", 0.8191]}, "method": {"name": "HSE06 supercell at one k-point, with the atoms held where r²SCAN left them after a search in PBEsol, and corrected for its size", "program": "VASP 6.6.1, with our DFT code for the band gap and the permittivities, and pydefect 0.10.1 for the correction"}, "notes": ["VASP then ran HSE06 on three of the defect's structures and on the perfect cell, with the atoms held. Those are the states that were stable in r²SCAN or might become so, and the hybrid hasn't tested any other charge. The valence-band top is the perfect cell's highest level, moved by r²SCAN's step from its k-point to the true top, and the gap of 5.2 eV is HSE06's by our DFT code. These values leave out spin–orbit coupling, which hardly changes the ground state's gap.", "Only the nearest neighbours are listed, so longer bonds may be left out.", "The remaining notes are on the crystal's structure and ground state.", "The gap in r²SCAN is typically 20 to 30% too narrow, by our tests."], "caution": "Some of these results are doubtful; see the notes after them.", "values": {"host_band_gap_eV": 5.18, "stable_charges": [1, -1], "transition_levels": [{"charges": "+1/-1", "above_valence_band_eV": 4.46, "below_conduction_band_eV": 0.72}]}, "structure": {"cell": {"a": 8.281, "c": 5.167}, "sites": [["La", "3e", 0.4279, 0, 0], ["Ga", "2d", "1/3", "2/3", 0.4697], ["Ga", "3f", 0.7558, 0, 0.5], ["Sn", "1a", 0, 0, 0], ["O", "2d", "1/3", "2/3", 0.8191], ["O", "6g", 0.0828, 0.2266, 0.7585], ["O", "6g", 0.147, 0.6886, 0.3049]], "relaxed_in": "r²SCAN", "starting_structure": "a measured one from the Crystallography Open Database"}, "ground_state": {"method": "r²SCAN", "program": "our DFT code", "energy_above_hull_meV_per_atom": 0, "magnetic_order": "none"}, "notes_on_the_results": {"notes": ["By its imaginary polar vibration the perfect crystal would distort at 0 K, and these numbers are for the undistorted form.", "Charges from +1 to −1 were calculated, in a supercell of 69 atoms whose images lie 9.8 Å apart. There, at one mean-value k-point, away from Γ, VASP relaxed 13 defect structures with PBEsol, and then, with r²SCAN, the best at each charge that the defect held. A relaxation stops, often at its first step in the second functional, once it is predicted to gain under 4 meV more in the first or 8 meV in the second, and that gain is counted. One that runs out of steps may have up to 50 meV left. The size correction (after Kumagai and Oba) uses a static permittivity taken as 19 to 112 by axis. In our DFT code's perturbation theory with r²SCAN a polar vibration is imaginary, at 20i cm⁻¹, so the crystal has no static permittivity of its own, and that vibration is taken as real and very soft. Of three sites it is on the one that is lowest at a charge of +1, by 0.22 and 0.34 eV in PBEsol. Its other charges were started only there, and on another site its levels may differ.", "As the Fermi level rises through the gap, the defect's charge goes from +1 to −1. (+1/−1) lies 4.46 eV above the valence-band top and 0.72 eV below the conduction-band bottom. It takes more than one electron at once (negative U), and there the charge 0 lies 0.64 eV higher.", "Counting from the valence-band top, the study from r²SCAN's energies, in the same gap, has (+1/−1) at 4.31 eV.", "At a charge of +1, it has 1 Ga at 1.90 Å and 3 La at 2.79 Å, where O had 1 Ga at 1.81 Å and 3 La at 2.64 Å. At a charge of −1, it has 2 La at 2.32 to 2.35 Å, 3 O at 2.54 to 2.74 Å and 1 Ga at 2.60 Å, where O had 1 Ga at 1.81 Å and 3 La at 2.64 Å (of which 1 La is now 3.81 Å away and 1 Ga is now 3.09 Å away), and lies 1.7 Å off the site, and one O atom has moved 1.2 Å away from the defect's site.", "HSE06 often makes so wide a gap too narrow, by a few tenths of an eV or, in the widest, by over 2 eV, so levels may lie further from one edge or both than is given, and one just inside the true gap may be missed."], "on_the_method": {"known_error": "Twenty donors' levels were 0.13 eV from measured ones on average, but the eight deeper than 0.1 eV were 0.3 off and the worst 1.2."}}, "run_times": {"this_property": ["Our DFT code, r²SCAN single point (23 atoms, 36 k-points): 14 s on 4 vCPUs (AMD EPYC).", "Our DFT code, HSE06 single point with band energies (23 atoms, 36 k-points, bands at 1 k-point): 1.8 min on 16 vCPUs (AMD EPYC).", "Our DFT code, r²SCAN single point with band energies (23 atoms, 72 k-points, bands at 4 k-points): 20 s on 4 vCPUs (AMD EPYC).", "Our DFT code, r²SCAN DFPT Γ-point phonons, permittivity and Born charges with their ground state (23 atoms, 36 k-points, further k-points of its own for the field's response): 80 s on 16 vCPUs (AMD EPYC).", "pydefect, finite-size charge corrections, 15 runs: 2 to 5 s each on 4 vCPUs, summing to 41 s.", "Its runs, timed or not, include those on the perfect crystal, and the semilocal search for the defect's structures."]}}